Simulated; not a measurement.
{"formula": "MnIr0.75Pd0.25", "space_group": "P4/mmm", "property": "random alloy", "of": {"alloy": "MnIr1-xPdx", "x": 0.25}, "method": {"name": "r²SCAN on a special quasirandom cell of 64 atoms, at 0 K and without the entropy of mixing", "program": "The DFT code, and icet 4.0 for the arrangement", "known_error": "We have no test on such alloys, and in our tests on eight alloys of two metals, the mixing energy missed the measured or fitted one by 17 meV per atom on average, and by 48 in Cu–Au."}, "notes": ["The cell's spins were started in the antiferromagnetic order that was found for MnIr. No other start was tried, so a lower state may exist, and a real alloy's spins may be disordered. The mixing energy is taken from each end member's own lowest state, which for MnPd is antiferromagnetic.", "In our tests on metals, r²SCAN made strong magnets' moments 14% too large on average, and gave moments to many that have no magnetic order, which can also shift a mixing energy.", "The distances are means over each shared site's 12 nearest atoms."], "values": {"mixing_energy_meV_per_atom": 40.5, "interaction_parameter_eV_per_shared_site": 0.432, "formation_energy_eV_per_atom": -0.449, "net_spin_moment_μB_per_atom": 0.0, "mean_sizes_of_spin_moments_in_atomic_spheres_μB": {"Mn": 3.64}, "density_g_per_cm3": 13.52, "volume_Å3_per_atom": 13.86, "volume_above_vegards_law_percent": 0.2, "mean_nearest_neighbour_distances_Å": {"Mn–Ir": 2.66, "Mn–Pd": 2.68, "Ir–Ir": 2.75, "Ir–Pd": 2.78, "Pd–Pd": 2.77}}, "structure": {"cell": {"a": 2.761, "c": 3.636}, "sites": [["Mn", "1a", 0, 0, 0], [{"Ir": 0.75, "Pd": 0.25}, "1d", 0.5, 0.5, 0.5]], "relaxed_in": "r²SCAN", "starting_structure": "one between the relaxed MnIr and MnPd, both begun in the structure of MnIr, which is a measured one from the Crystallography Open Database"}, "ground_state": {"method": "r²SCAN", "program": "dft", "energy_above_hull_meV_per_atom": 40}, "notes_on_the_results": {"notes": ["The mixing energy takes the end members on the cell's own k-points, and would be 40.2 meV per atom with them on their usual meshes. In our tests on small cells of metals, the k-points left errors of up to 4 meV per atom in the mixing energy.", "The structure is the supercell's average, in MnIr's symmetry, and the atoms lie up to 0.05 Å from its sites. A learned potential took the relaxation's first steps, and DFT finished it.", "The formation energy is relative to antiferromagnetic δ-Mn (lower in r²SCAN than its usual form), fcc Ir and fcc Pd (ferromagnetic in r²SCAN, unlike the real metal; the moments lower that metal by about 10 meV per Pd atom)."]}, "run_times": {"this_property": ["r²SCAN single point, 23 runs (spin-polarised): from 5 s (2 atoms, 360 k-points) to 12 s (4 atoms, 1,458 k-points, light settings) on 4 vCPUs, summing to 3.2 min.", "r²SCAN single point (8 atoms, 800 k-points, spin-polarised, light settings): 12 s on 16 vCPUs (AMD EPYC).", "r²SCAN relaxation, 7 runs (spin-polarised): from 9 s (2 atoms, 3,168 k-points, 5 steps) to 25 s (2 atoms, 7,260 k-points, 4 steps) on 4 vCPUs, summing to 1.8 min.", "r²SCAN relaxation, 6 runs (spin-polarised): from 12 s (8 atoms, 375 k-points, 2 steps) to 22 s (8 atoms, 375 k-points, 7 steps) on 16 vCPUs (AMD EPYC), summing to 92 s.", "r²SCAN single point (2 atoms, 2,560 k-points, spin-polarised, light settings): 8 s on 4 vCPUs (AMD EPYC).", "r²SCAN single point with band energies (4 atoms, 3,744 k-points, bands at 354 k-points, spin-polarised): 6 s on 16 vCPUs (AMD EPYC).", "r²SCAN single point with density of states (4 atoms, 2,662 k-points, spin-polarised): 16 s on 4 vCPUs (AMD EPYC).", "r²SCAN+SOC single point with density of states (4 atoms, 2,662 k-points): 66 s on 16 vCPUs (AMD EPYC).", "The learned potential PET-OMat, first guess at the structure, which DFT may not use (2 atoms): 7 s on 4 vCPUs (Intel Xeon).", "r²SCAN single point, 25 runs (spin-polarised): from 5 s (2 atoms, 360 k-points) to 21 s (8 atoms, 784 k-points, light settings) on 4 vCPUs (AMD EPYC), summing to 4.5 min.", "r²SCAN single point (64 atoms, 5×5×5 k-mesh, spin-polarised): 7.2 min on 32 vCPUs (AMD EPYC).", "r²SCAN relaxation, 7 runs (spin-polarised): from 11 s (4 atoms, 640 k-points, 4 steps) to 23 s (2 atoms, 2,880 k-points, 6 steps) on 4 vCPUs (AMD EPYC), summing to 1.9 min.", "r²SCAN relaxation, 7 runs (spin-polarised): from 11 s (4 atoms, 640 k-points, 6 steps) to 8.8 min (64 atoms, 60 k-points, 5 steps) on 16 vCPUs (AMD EPYC), summing to 10 min.", "r²SCAN single point with band energies (4 atoms, 3,528 k-points, bands at 328 k-points, spin-polarised): 9 s on 16 vCPUs (AMD EPYC).", "The learned potential PET-OMat, relaxations of the shaken end members, with the choice of their supercell (64 atoms): 16 s on 4 vCPUs (Intel Xeon).", "icet and the learned potential PET-OMat, search for a special quasirandom structure, and its relaxation to start DFT from (64 atoms): 16 s on 4 vCPUs (Intel Xeon).", "Together these used 8.3 vCPU-hours.", "Of these, the runs added for a random alloy's supercell (methods run: r²SCAN, a learned potential) used 7.9 vCPU-hours.", "A calculation may also rest on runs that weren't added for it.", "Its runs, timed or not, include those on its pure end members."]}}